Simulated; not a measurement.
{"formula": "SbAsO3", "space_group": "P2_1/c", "property": "point defect", "of": {"defect": "V on As's site"}, "method": {"name": "r²SCAN+rVV10 supercell at one k-point, searched from several starting structures in PBEsol, relaxed in VASP, given its energies by single points in our DFT code, corrected for its size, and set against HSE06's band edges", "program": "VASP 6.6.1 for the supercells' structures, with our DFT code for their energies, our DFT code for the band edges and the permittivity, and pydefect 0.10.1 for the correction", "known_error": "Twenty-nine levels of Ti to Cu, nearly all in tetrahedral semiconductors, were 0.2 eV from measured ones on average, but both in gaps of over 3.5 eV were 0.8 too high; formation energies were 0.5 eV off for Schottky and Frenkel pairs, nearly all in halides, and a like calculation of neutral oxygen vacancies was 0.8 eV off. All those tests but the oxygen vacancies' had VASP's energies for the supercells, and not our DFT code's. The cells weren't relaxed again in our DFT code, which would usually change the energies only slightly. A capture's relaxation and emission peak are more sensitive to that."}, "notes": ["Charges from +2 to −4 were calculated, in a supercell of 80 atoms whose images lie 10.2 Å apart. There, at one mean-value k-point, away from Γ, VASP relaxed 37 defect structures with PBEsol, and then, with r²SCAN+rVV10, the best at each charge that the defect held. A relaxation stops, often at its first step in the second functional, once it is predicted to gain under 4 meV more in the first or 8 meV in the second, and that gain is counted. One that runs out of steps may have up to 50 meV left. The size correction (after Kumagai and Oba) uses a static permittivity of 7.3 to 11.3 by axis.", "The remaining notes are on the crystal's structure and ground state.", "The gap in r²SCAN+rVV10 is typically 20 to 30% too narrow, by our tests."], "caution": "Some of these results are doubtful; see the notes after them.", "values": {"host_band_gap_eV": 4.5, "stable_charges": [2, 1, 0, -1, -2, -4], "transition_levels": [{"charges": "+2/+1", "above_valence_band_eV": 1.35, "below_conduction_band_eV": 3.15}, {"charges": "+1/0", "above_valence_band_eV": 2.06, "below_conduction_band_eV": 2.44}, {"charges": "0/-1", "above_valence_band_eV": 3.4, "below_conduction_band_eV": 1.1}, {"charges": "-1/-2", "above_valence_band_eV": 3.44, "below_conduction_band_eV": 1.06}, {"charges": "-2/-4", "above_valence_band_eV": null, "below_conduction_band_eV": null}], "formation_energy_with_fermi_level_at_valence_band_top_eV": {"+2": -1.08, "+1": 0.26, "0": 2.32, "-1": 5.73, "-2": 9.16, "-3": null, "-4": null}, "formation_energy_with_fermi_level_in_mid_gap_eV": 2.32, "growth_for_these_energies": {"favours_the_defect": "most", "chemical_potentials_from_elements_at_0_K_eV": {"V": -3.68, "As": 0.0}, "in_equilibrium_with": ["elemental As", "solid Sb₂O₃ from the Materials Project", "solid VSbO₄ from the Materials Project"]}, "unpaired_electrons": {"+2": 0, "+1": 1, "0": 2, "-1": null, "-2": 2, "-4": 2}, "capture_of_a_carrier": {"charge_before": 1, "captures": "electron", "zero_phonon_line_eV": 2.44, "relaxation_energy_eV": 0.83, "mean_phonon_energy_meV": 68, "huang_rhys_factor": null, "classical_barrier_to_nonradiative_capture_eV": null, "emission_peak_if_radiative_eV": 1.61, "emission_width_at_300_K_eV": 0.6}}, "structure": {"cell": {"a": 4.553, "b": 13, "c": 6.735, "beta": 127.26}, "sites": [["Sb", "4e", 0.1846, 0.1444, 0.1772], ["As", "4e", 0.2801, 0.094, 0.7442], ["O", "4e", 0.0162, 0.5935, 0.6658], ["O", "4e", 0.1369, 0.2102, 0.5687], ["O", "4e", 0.3452, 0.6396, 0.4526]], "relaxed_in": "r²SCAN+rVV10", "starting_structure": "a measured one from the Crystallography Open Database"}, "ground_state": {"method": "r²SCAN+rVV10", "program": "our DFT code", "energy_above_hull_meV_per_atom": 0, "magnetic_order": "none"}, "notes_on_the_results": {"notes": ["Aligned by the mean electrostatic potential, HSE06's valence-band top lies 0.44 eV below r²SCAN+rVV10's, and its conduction-band bottom 0.31 eV above r²SCAN+rVV10's, whose gap is 3.76 eV with the supercell's settings. These values leave out spin–orbit coupling, which narrows the ground state's gap by 0.03 eV. Unless it is said below, a deep level stays put while those edges move, so its depth changes by that edge's shift.", "The formation energies and levels are from single points in our DFT code with r²SCAN+rVV10, at the same k-point, on the structures that VASP relaxed: the perfect cell's and the defect's at charges of +2, +1, 0, −1, −2, −3 and −4. The elements' energies are our DFT code's too, as the chemical potentials are. The structures, the spins, the orbitals that decide which states count and the relaxation that follows a capture are VASP's. So are r²SCAN's own gap and band edges above, and the energy by which the perfect crystal traps a carrier, which therefore compares only roughly with the energies here.", "At a charge of +2, it has 4 O at 1.67 to 1.90 Å, where As had 3 O at 1.79 Å, and lies 0.6 Å off the site, and one O atom has moved 1.0 Å towards the defect's site. At a charge of +1, with one unpaired electron and 88% of the atoms' spin on one V, it has 3 O at 1.72 to 1.79 Å, where As had 3 O at 1.79 Å, and lies 0.6 Å off the site. At a charge of 0, with two unpaired electrons and 92% of the atoms' spin on one V, it has 4 O at 1.81 to 2.14 Å, where As had 3 O at 1.79 Å, and lies 0.5 Å off the site. At a charge of −1, with three unpaired electrons and 93% of the atoms' spin on one V, it has 3 O at 1.94 to 1.96 Å, where As had 3 O at 1.79 Å. At a charge of −2, with two unpaired electrons and 91% of the atoms' spin on one V, it has 3 O at 1.90 Å, where As had 3 O at 1.79 Å, and one As atom has moved 0.9 Å towards the defect's site.", "At a charge of +1 the defect can capture an electron from the conduction-band bottom, which frees 2.44 eV. The atoms then move, by 4.0 amu^½ Å in mass-weighted distance, and give 0.83 eV to phonons, so the emission peaks at 1.61 eV. Of that relaxation, 0.22 eV is the correction for the cell's size, mostly for the ions' polarisation beyond it. The motion and its forces are only those within the cell. By the forces that set off that motion, the phonons' mean energy is 68 meV. That makes the band 0.56 eV wide at half its height in the cold, and 0.60 eV at 300 K. The classical barrier to capture and the Huang–Rhys factor are too sensitive to the small forces that were left on the initial structure to be given. Any error in HSE06's gap passes into these energies. Stiff modes rule the phonons' mean energy, and far softer ones the atoms' motion, so a Huang–Rhys factor made from that energy couldn't be trusted. This isn't the light of a transition within V's own d or f shells, which wasn't calculated. The electron is taken from its band's edge, though by this method it first traps itself in this crystal, by 0.26 eV, which would lower the zero-phonon line by as much. In our tests in GaN, this method's emission peaks were 0.15 to 0.9 eV too low.", "Where V has a partly filled d or f shell, its levels are less sure, since r²SCAN misplaces such a shell. The spin isn't settled, since with one unpaired electron the charge of −1 lies only about 0.11 eV higher than with three.", "O₂ is taken as no richer than at 1000 K and 1 bar, and all else is at 0 K. With the Fermi level less than 0.54 eV above the valence-band top, or near enough to the conduction-band bottom, its energy may be below zero, and if so it would form until it had pushed the Fermi level back.", "The size correction reaches 2.1 eV, so the energy at a charge of −4 is less sure. The charge −1 is stable by only 0.02 eV, which is within this method's error, so it may not be stable at all. Its structure at a charge of −4 isn't described here, and may differ by bonds that are broken or made. Only the nearest neighbours are listed, so longer bonds may be left out. HSE06 often makes so wide a gap too narrow, by a few tenths of an eV or, in the widest, by over 2 eV, so levels may lie further from one edge or both than is given, and one just inside the true gap may be missed. The edges' error also passes into the formation energies of charged states, and of those with a shallow or localised carrier.", "At one or more charges, the potentials at the distant atoms, on which the correction for the supercell's size is aligned, disagree among themselves. So that correction is unusually uncertain there, and the values that it's likeliest to spoil aren't given."]}, "run_times": {"this_property": ["Our DFT code, r²SCAN single point (20 atoms, 30 k-points): 13 s on 4 vCPUs (AMD EPYC).", "Our DFT code, r²SCAN single point (20 atoms, 112 k-points): 9 s on 16 vCPUs (AMD EPYC).", "Our DFT code, r²SCAN single point with band energies, 2 runs (20 atoms, 30 k-points): 9 s (bands at 48 k-points) and 10 s (bands at 83 k-points) on 16 vCPUs (AMD EPYC).", "Our DFT code, r²SCAN single point with band energies, 2 runs (20 atoms): 17 s (30 k-points, bands at 20 k-points) and 18 s (72 k-points, bands at 4 k-points) on 4 vCPUs (AMD EPYC).", "Our DFT code, HSE06 single point with band energies (20 atoms, 16 k-points, bands at 3 k-points): 73 s on 16 vCPUs (AMD EPYC).", "Our DFT code, r²SCAN DFPT Γ-point phonons, permittivity and Born charges with their ground state (20 atoms, 30 k-points, further k-points of its own for the field's response): 62 s on 16 vCPUs (AMD EPYC).", "pydefect, finite-size charge corrections, 41 runs: 2 to 4 s each on 4 vCPUs (AMD EPYC), summing to 1.7 min.", "Our DFT code, r²SCAN+rVV10 single point, 8 runs (80 atoms, 1 k-point): from 36 s to 2.1 min (spin-polarised) on 4 vCPUs (Intel Xeon), summing to 12 min.", "Our DFT code, r²SCAN+rVV10 single point with band energies (20 atoms, 72 k-points, bands at 4 k-points): 33 s on 4 vCPUs (Intel Xeon).", "Its runs, timed or not, include those on the perfect crystal, and any on an element, but not those behind its hull of competing phases."]}}